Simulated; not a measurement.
{"formula": "K3CeBi2Se6", "space_group": "C2/m", "property": "band gap", "method": {"name": "HSE06, without phonons or spin–orbit coupling", "program": "dft", "known_error": "We have no test on such magnets, and in our tests on 44 magnetic insulators of 3d metals HSE06 missed the measured gap by 0.7 eV on average."}, "notes": ["The least direct gap is taken within one spin.", "Spin–orbit coupling, which is left out, may narrow this gap.", "In our tests on 266 insulators with bismuth, it took 0.45 eV off the gap in the median, and up to 1.7.", "HSE06 with spin–orbit coupling isn't set up here for magnets.", "Coordinates of k are in the reciprocal axes of the conventional cell.", "The remaining notes are on the crystal's structure and ground state.", "r²SCAN leaves the 4f electron of trivalent Ce at the Fermi level, which can make an insulator a metal. A partly filled 4f shell has several states in r²SCAN, and a calculation can end in one that is up to 0.1 eV per atom above the lowest.", "The ground state's two gaps alone don't show whether spin–orbit coupling has inverted the bands.", "r²SCAN+rVV10 can choose the wrong magnetic order, or give one to a crystal that really has none."], "caution": "The crystal's structure or ground state is in some doubt; see the notes after the results.", "structure": {"cell": {"a": 7.444, "b": 12.894, "c": 7.985, "beta": 108.11}, "sites": [["K", "2a", 0, 0, 0], ["K", "4g", 0, 0.3328, 0], ["Ce", "2d", 0, 0.5, 0.5], ["Bi", "4h", 0, 0.1666, 0.5], ["Se", "4i", 0.2355, 0, 0.7156], ["Se", "8j", 0.2399, 0.3318, 0.7152]], "relaxed_in": "r²SCAN+rVV10", "starting_structure": "a calculated one from the Alexandria database"}, "values": {"band_gap_eV": 2.68, "gap_type": "between opposite spins", "valence_top_at": "zone-boundary point k = (0, 1, 0)", "conduction_bottom_at": "zone-boundary point k = (0, 0, 0.5)", "least_direct_gap_eV": 2.73, "least_direct_gap_at": "zone-boundary point k = (0, 0, 0.5)", "band_gap_with_spin_orbit_eV": null}, "ground_state": {"method": "r²SCAN+rVV10", "program": "dft", "energy_above_hull_meV_per_atom": 0, "band_gap_eV": 0.97, "band_gap_with_spin_orbit_eV": 0.38, "magnetic_order": "ferromagnetic", "kind_of_order_is_decided_in_this_method": false}, "notes_on_the_results": {"notes": ["The valence top is in the majority spin, and the conduction bottom in the other.", "The remaining notes are on the crystal's structure and ground state.", "The magnetic order is undecided, since the states that were compared may fill their orbitals differently."]}, "run_times": {"this_property": ["HSE06 single point with band energies (12 atoms, 3×3×3 k-mesh, bands at 6 k-points, spin-polarised): 24 min on 16 vCPUs (Intel Xeon)."]}}